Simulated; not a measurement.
{"formula": "BSe", "space_group": "R3m", "property": "refractive index and optical absorption", "method": {"name": "r²SCAN+rVV10 by independent particles, moved to HSE06's gap, without excitons, local fields, phonons or spin–orbit coupling", "program": "dft", "known_error": "In our tests on 54 crystals with direct gaps over 1.2 eV, it missed the refractive index measured below the gap by 3% on average, while Abbe numbers were about a quarter too high, and absorption near the edge was often only half the measured."}, "notes": ["Local fields would lower the index and the absorption most for light polarised perpendicular to its layers. In our tests on four layered semiconductors, that index less the one within the layers was 0.2 to 0.6 too high, so a large birefringence may be half the real one, and a small one many times too small or of the wrong sign.", "The onsets share the error of HSE06's gap. In our tests on 150 semiconductors to which it gave 1 to 4 eV, HSE06 missed the measured gap by 0.3 eV on average, and was up to about 1 eV too narrow in ionic ones.", "Coordinates of k are in the reciprocal axes of the conventional cell.", "The remaining notes are on the crystal's structure and ground state.", "The gap in r²SCAN+rVV10 is typically 20 to 30% too narrow, by our tests."], "structure": {"cell": {"a": 3.237, "c": 21.529}, "sites": [["B", "3a", 0, 0, 0], ["B", "3a", 0, 0, 0.0794], ["Se", "3a", 0, 0, 0.2898], ["Se", "3a", 0, 0, 0.4562]], "relaxed_in": "r²SCAN+rVV10", "starting_structure": "a calculated one from the Alexandria database"}, "values": {"refractive_index_at_long_wavelengths": 2.55, "electronic_permittivity": 6.48, "refractive_index_at_589_nm": 2.65, "refractive_index_at_589_nm_by_polarisation": {"across c": 2.79, "along c": 2.34}, "birefringence_at_long_wavelengths": 0.407, "birefringence_at_589_nm": 0.451, "abbe_number": 21, "onset_of_direct_absorption_at_1_per_μm_eV": 3.96, "onset_above_band_gap_eV": 1.32, "onset_of_direct_absorption_at_10_per_μm_eV": 4.3, "direct_absorption_at_589_nm_per_μm": 0, "efficiency_of_an_ideal_solar_cell_0.5_μm_thick_by_direct_absorption_percent": 0.0}, "ground_state": {"method": "r²SCAN+rVV10", "program": "dft", "energy_above_hull_meV_per_atom": 30, "magnetic_order": "none"}, "notes_on_the_results": {"notes": ["Every transition is moved up by 0.71 eV, which makes the least direct gap 3.96 eV, as in HSE06. The band gap in HSE06 is 2.64 eV, and without phonons nothing is absorbed between the two.", "The transition across r²SCAN+rVV10's least direct gap, at a point near k = (0.12, 0, 1.5), is weak: its Kane energy 2|p|²/m is 0.83 eV, as a mean over polarisations (1.2 across c and 0.00 along c). The first transition at that point whose mean Kane energy is 1 eV or more lies 0.97 eV higher.", "The polarisations' onsets lie close together: their spread, from where one reaches 1 per μm to where all do, is 0.08 eV.", "Up to 11 eV, the mean ε₂, smoothed by 0.1 eV, has a peak of 24 at 6.6 eV.", "Sunlight (AM1.5G) offers 4.6 mA/cm² above the band gap of 2.64 eV, of which a film 500 nm thick on a mirror, with no reflection at its front, absorbs 0.0 by direct transitions. With only the radiative loss of a perfect absorber with that gap, a film's efficiency would be 0.0%. With so indirect a gap a real film also absorbs with a phonon's help, as silicon does, and could be far more efficient.", "The remaining notes are on the crystal's structure and ground state.", "The crystal's relaxation began in space group Cm with 4 atoms in the primitive cell, and ended within 0.03 Å of the higher symmetry of space group R3m.", "The crystal lies 30 meV per atom above another structure of this formula, one from our own calculations in space group C2/m."]}, "run_times": {"this_property": ["HSE06 single point with band energies (4 atoms, 147 k-points, bands at 9 k-points): 13 s on 16 vCPUs (AMD EPYC).", "r²SCAN+rVV10 single point with independent-particle optics (4 atoms, 240 k-points, 120-point k-mesh for the optics, 34 bands, k·p interpolation between the k-points): 20 s on 4 vCPUs (AMD EPYC).", "r²SCAN+rVV10 single point with independent-particle optics (4 atoms, 240 k-points, 1 k-point for the optics, 8 empty bands): 11 s on 4 vCPUs (AMD EPYC).", "Together these used 5.5 vCPU-minutes."]}}